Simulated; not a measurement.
{"formula": "CdS", "space_group": "F-43m", "property": "a dopant's or impurity's charge states, levels and formation energy", "of": {"defect": "interstitial Al"}, "series": ["Guests between the atoms in CdS (F-43m)", "Al between the atoms in different crystals"], "results": {"r²SCAN": {"method": {"name": "r²SCAN supercell at one k-point, searched from several starting structures in PBEsol, corrected for its size, and set against HSE06's band edges, with the energies of the states that are stable or nearly so from a larger supercell of 128 atoms", "program": "VASP 6.6.1 for the supercells and the alignment of the band edges, and our DFT code for the host's permittivities, gap in HSE06 and competing phases, with our own scripts for the search, the relaxations and the size correction", "known_error": "As it's run here, against 10 measured levels of interstitials (all in Si or Ge), this method was 0.08 eV off on average, or 7% of the gap (18% at worst), where guessing mid-gap is 27% off. Any that it didn't find in the gap (2) count as at its edge. That passed our mark. The tests of the method as it's run here weren't blind: the calculation, and our rules for which values count, were refined after results on those cases had been seen, though nothing was fitted to them. Formation energies were checked only for 8 interstitial 3d metals in Si, and were 0.43 eV (16%) from measured ones on average, and mostly too low.", "formation_energies": "They are VASP's, all lowered by 0.09 eV, which is our DFT code's difference from it on single points at a charge of +3, each with its own elements. That is because VASP's PAW files here are lighter."}, "values": {"host_band_gap_in_HSE06_eV": 2.11, "stable_charges": [3, 1], "further_charges_may_be_stable": true, "transition_levels": [{"charges": "+3/+1", "above_valence_band_eV": 1.8, "below_conduction_band_eV": 0.31}], "formation_energy_with_fermi_level_at_valence_band_top_eV": {"+3": -2.71, "+1": 0.89}, "formation_energy_with_fermi_level_in_mid_gap_eV": 0.45, "growth_for_these_energies": {"favours_the_defect": "most", "chemical_potentials_from_elements_at_0_K_eV": {"Al": -0.84}, "in_equilibrium_with": ["elemental Cd", "solid CdAl₂S₄ from the Materials Project"]}}, "bader_charges": {"method": "Bader's partition of r²SCAN's density in our DFT code, on VASP's structures and spins, in units of e. They are usually much smaller than formal charges.", "by_the_cell's_charge": {"+3": {"guest": 2.37, "nearest_neighbours": [{"element": "S", "count": 4, "mean_charge": -1.22, "in_the_perfect_crystal": -0.94}]}, "+1": {"guest": 2.15, "nearest_neighbours": [{"element": "Cd", "count": 1, "mean_charge": -0.02, "in_the_perfect_crystal": 0.94}, {"element": "S", "count": 3, "mean_charge": -1.18, "in_the_perfect_crystal": -0.94}]}}}, "second_code": {"method": "Our DFT code repeated the stable states in r²SCAN as single points on VASP's structures and spins, with its own PAW files and its own energies of the elements. It then searched each for a lower electronic state, with the spin free and the atoms held. The structures, the band edges, any change in a larger supercell and any hydrogen-like estimate are taken from the first calculation, so those aren't checked.", "levels_above_valence_band": {"(+3/+1)": {"VASP_eV": 1.8, "dft_eV": 1.84, "difference_as_percent_of_the_gap": 2.0}}, "formation_energy_from_the_elements_in_mid_gap": {"VASP_eV": -0.3, "dft_eV": -0.39, "difference_as_percent": -30.1}, "search_by_charge": {"+3": "It found no state more than 0.05 eV lower.", "+1": "It found no state more than 0.05 eV lower."}}}, "HSE06": {"method": {"name": "HSE06 supercell at one k-point, with the atoms relaxed from where r²SCAN left them after a search in PBEsol, and corrected for its size, with r²SCAN's changes of energy in a larger supercell of 128 atoms", "program": "Our DFT code, after the semilocal runs in VASP 6.6.1, with our own scripts for the search, the relaxations and the size correction", "known_error": "As it's run here, against 9 measured levels of interstitials (all in Si or Ge), this method was 0.13 eV off on average, or 12% of the gap (28% at worst), where guessing mid-gap is 26% off. Any that it didn't find in the gap (2) count as at its edge. That missed our pass mark, since it lacked over a fifth of the levels. It gave no value for 1 more. The tests of the method as it's run here weren't blind: the calculation, and our rules for which values count, were refined after results on those cases had been seen, though nothing was fitted to them."}, "values": {"host_band_gap_eV": 2.11, "stable_charges": null, "transition_levels": [{"charges": "+3/+2", "rests_on": "a hydrogen-like model with r²SCAN's band mass", "above_valence_band_eV": 1.86, "below_conduction_band_eV": 0.25, "kind": "shallow donor"}, {"charges": "+2/+1", "rests_on": "a hydrogen-like model with r²SCAN's band mass", "above_valence_band_eV": 2.0, "below_conduction_band_eV": 0.11, "kind": "shallow donor"}, {"charges": "+1/0", "above_valence_band_eV": null, "below_conduction_band_eV": null}]}}, "DD-RSH-CAM": {"method": {"name": "DD-RSH-CAM supercell at one k-point, with the atoms relaxed from where r²SCAN left them after a search in PBEsol, and corrected for its size, with r²SCAN's changes of energy in a larger supercell of 128 atoms", "program": "Our DFT code, after the semilocal runs in VASP 6.6.1, with our own scripts for the search, the relaxations and the size correction", "known_error": "As it's run here, against 9 measured levels of interstitials (all in Si or Ge), this method was 0.23 eV off on average, or 20% of the gap (54% at worst), and mostly too high, where guessing mid-gap is 26% off. Any that it didn't find in the gap (2) count as at its edge. That missed our pass mark, since it lacked over a fifth of the levels. It gave no value for 1 more. The tests of the method as it's run here weren't blind: the calculation, and our rules for which values count, were refined after results on those cases had been seen, though nothing was fitted to them."}, "values": {"host_band_gap_eV": 2.68, "stable_charges": null, "transition_levels": [{"charges": "+3/+1", "above_valence_band_eV": 2.36, "below_conduction_band_eV": 0.32}, {"charges": "+1/0", "above_valence_band_eV": null, "below_conduction_band_eV": null}]}}}, "agreement": "This defect has no settled list of stable charges in HSE06 or DD-RSH-CAM, so the functionals aren't compared on those, or on whether it has donor or acceptor levels. The one level that can be compared is (+3/+1): r²SCAN and DD-RSH-CAM put it 85% and 88% of the way up their gaps, and differ by 3% of the gap. Levels that aren't settled in HSE06 and DD-RSH-CAM are left out of this comparison, and may differ more. These results aren't independent: the hybrids start from r²SCAN's structures and spins, or from each other's, and try no other charge, and r²SCAN takes HSE06's band edges.", "formation_energy_from_the_elements_in_mid_gap": {"about": "The guest comes from its element at 0 K, and any atom that it replaces returns to its own, so no compound limits their chemical potentials. The Fermi level is in the middle of HSE06's gap, and each method has its own lowest charge there. The elements have r²SCAN's structures and magnetic orders in each method, but for weak moments and moves worth under 0.05 eV, and any change that r²SCAN found in a larger supercell is added in each. Unless it's noted otherwise, the r²SCAN and rev-vdW-DF2 values are VASP's, shifted by our DFT code's difference from it on single points in r²SCAN. The HSE06 value comes from the same code and supercells as its levels, with no dispersion forces. The rev-vdW-DF2 value comes from single points in VASP on r²SCAN's structures and spins, at each charge within 0.5 eV of the lowest in r²SCAN. HSE06's and rev-vdW-DF2's formation energies haven't been checked against measurements.", "r²SCAN": {"program": "VASP, shifted towards our DFT code", "charge": 3, "energy_eV": -0.39}, "HSE06": {"no_value": "It isn't settled in this method."}, "rev-vdW-DF2": {"program": "VASP, shifted towards our DFT code", "charge": 3, "energy_eV": -0.23}, "agreement": {"on_the_sign": "they agree", "spread_eV": 0.16, "spread_as_percent_of_the_mean_size": 52}}, "explaining_quantities": {"about": "These are for the first supercell, and the charges that came out stable, except those whose energy is only an estimate. Each functional relaxes from the last one's structure, and stops once it's predicted to gain under 8 meV more (16 in r²SCAN, after its first step), so distances may be a few hundredths of an Å off its own minimum, or still the last one's. One k-point can split bonds that should be equal, by as much as 6% for a soft centre in a narrow gap, and so a splitting of that size doesn't show a real distortion. A guest's move off its site may be false too. Orbitals are Kohn–Sham ones at the supercell's one k-point, which misses the band edges, and count from that functional's own valence-band top with no correction for the cell's charge, so they aren't transition levels. The nearest atoms needn't all be bonded.", "host_band_edges_on_r²SCAN's_structure_with_the_mean_potentials_aligned": {"r²SCAN": {"valence_band_top_eV": 0.0, "conduction_band_bottom_eV": 1.53}, "HSE06": {"valence_band_top_eV": -0.39, "conduction_band_bottom_eV": 1.72}}, "host_static_permittivity_in_r²SCAN_principal_values": [9.1, 9.1, 9.1], "r²SCAN": {"moments_and_shares": "within VASP's atomic spheres", "by_charge": {"+3": {"nearest_atoms_Å": {"S": [2.27, 2.27, 2.28, 2.28]}, "largest_move_of_a_host_atom_Å": 0.29, "the_cell's_moment_μB": 0, "highest_filled_orbital": {"eV": -0.16, "percent_on_the_guest": 0}, "lowest_empty_orbital": {"eV": 2.2, "percent_on_the_guest": 3}}, "+1": {"nearest_atoms_Å": {"S": [2.28, 2.3, 2.3], "Cd": [2.48]}, "largest_move_of_a_host_atom_Å": 2.34, "the_cell's_moment_μB": 0, "highest_filled_orbital": {"eV": 0.89, "percent_on_the_guest": 10}, "lowest_empty_orbital": {"eV": 2.35, "percent_on_the_guest": 1}}}}, "HSE06": {"moments_and_shares": "Hirshfeld's and Voronoi's, in our DFT code", "by_charge": {"+3": {"is_settled": false, "nearest_atoms_Å": {"S": [2.28, 2.28, 2.29, 2.29]}, "largest_move_of_a_host_atom_Å": 0.28, "the_cell's_moment_μB": 0, "highest_filled_orbital": {"eV": -0.18, "percent_on_the_guest": 0}, "lowest_empty_orbital": {"eV": 2.83, "percent_on_the_guest": 3}}}}, "DD-RSH-CAM": {"moments_and_shares": "Hirshfeld's and Voronoi's, in our DFT code", "by_charge": {"+3": {"is_settled": false, "no_atom_moved_in_this_functional": true, "nearest_atoms_Å": {"S": [2.27, 2.27, 2.28, 2.28]}, "largest_move_of_a_host_atom_Å": 0.29, "the_cell's_moment_μB": 0, "highest_filled_orbital": {"eV": -0.2, "percent_on_the_guest": 0}, "lowest_empty_orbital": {"eV": 3.42, "percent_on_the_guest": 3}}, "+1": {"is_settled": false, "nearest_atoms_Å": {"S": [2.29, 2.3, 2.3], "Cd": [2.51]}, "largest_move_of_a_host_atom_Å": 2.35, "the_cell's_moment_μB": 0, "highest_filled_orbital": {"eV": 1.21, "percent_on_the_guest": 20}, "lowest_empty_orbital": {"eV": 3.58, "percent_on_the_guest": 2}}}}}, "structure": {"host": {"relaxed_in": "r²SCAN", "relaxed_by": "our DFT code", "cell": {"a": 5.878}, "sites": [["Cd", "4a", 0, 0, 0], ["S", "4c", 0.25, 0.25, 0.25]], "starting_structure": "a measured one from the Crystallography Open Database"}, "defect_in_r²SCAN": {"supercell_vectors_Å": [[-8.816, 0.0, 8.816], [0.0, 8.816, 8.816], [-8.816, 8.816, 0.0]], "the_16_nearest_atoms_from_the_guest_by_charge_Å": {"+3": [["S", -1.32, 1.3, 1.31], ["S", 1.32, 1.31, -1.3], ["S", -1.31, -1.33, -1.32], ["S", 1.31, -1.33, 1.32], ["Cd", 0.0, 3.21, 0.01], ["Cd", 0.02, 0.02, -3.21], ["Cd", -0.02, 0.01, 3.21], ["Cd", 3.21, 0.01, 0.0], ["Cd", -3.22, 0.0, 0.0], ["Cd", -0.01, -3.22, -0.01], ["S", -1.5, 4.43, -1.5], ["S", 1.5, 1.5, 4.44], ["S", 1.51, -1.5, -4.43], ["S", -1.5, 1.52, -4.43], ["S", 1.51, 4.43, 1.52], ["S", -4.44, 1.5, -1.51]], "+1": [["S", -1.57, 1.04, -1.28], ["S", 1.37, 1.43, 1.16], ["S", 1.07, -1.54, -1.34], ["Cd", -0.69, -0.96, 2.18], ["Cd", -0.17, 2.53, -2.83], ["Cd", 2.62, -0.19, 2.8], ["Cd", 2.59, -0.18, -2.87], ["Cd", -0.22, 2.69, 2.82], ["Cd", 2.84, 2.85, -0.33], ["Cd", 2.6, -3.15, 0.03], ["Cd", -3.19, 2.64, 0.04], ["Cd", -0.28, -3.13, -2.93], ["S", -2.54, -2.59, 2.32], ["Cd", -3.18, -0.28, -2.92], ["Cd", -3.27, -3.27, 0.01], ["S", -1.72, 1.1, 4.22]]}}}, "notes": {"on all the methods": ["Charges from +3 to +1 were calculated, in a supercell of 54 atoms whose images lie 12.5 Å apart. There, at one mean-value k-point, away from Γ, VASP relaxed 41 defect structures with PBEsol, and then, with r²SCAN, the best at each charge that the defect held. A relaxation stops, often at its first step in the second functional, once it is predicted to gain under 4 meV more in the first or 8 meV in the second (16 after its first step), and that gain is counted. One that runs out of steps may have up to 50 meV left. The size correction (after Kumagai and Oba) uses a static permittivity of 9.1. Of the structures in PBEsol, 24 began from random places, at charges of +3 and +1, and one of these came to no usable end. Where PBEsol left other forms near the best there, the lowest few were relaxed in r²SCAN too. Last, five in PBEsol began from the best structure of a nearby charge. That stage, with its finds carried to nearby charges, lowered the first supercell's own state by 0.65 eV at +1. Since the first supercell's size can decide between close structures, one more of them, at a charge of +3, was relaxed in r²SCAN in a larger one too. No clearly lower state came of that.", "Only its likeliest places and some random ones were calculated, so a lower one may have been missed.", "A guest that takes a host atom's site, and leaves that atom between the others, can count as this defect too, but the search often misses such forms. The values aren't compared with those of the two as separate defects, which may cost less.", "Only the nearest neighbours are listed, so longer bonds may be left out.", "Every value leaves out spin–orbit coupling, which in r²SCAN narrows the host's gap by 0.02 eV (1%).", "The host was relaxed with its symmetry kept. On a coarser k-mesh that both codes took, VASP's gap with the supercell's PAW files differs from our DFT code's in HSE06 by −0.006 eV (−0.3%), and in DD-RSH-CAM by +0.008 eV (+0.3%).", "DD-RSH-CAM's share of exact exchange comes from the electronic permittivity in r²SCAN, and wasn't made self-consistent. Fitted to the screening in the random-phase approximation on r²SCAN's bands, its inverse range is 1.23 Å⁻¹.", "The search can still miss a lower structure. In 91 settled defects of a random sample, twelve further random starting structures at each charge that they held lowered the least energy at some Fermi level by over 0.1 eV in 11, in r²SCAN's first supercell. The median of those falls was 0.4 eV (17% of the gap), and the largest 1.9 eV. Counting unstable charges too, 27 of 424 states fell by over 0.1 eV. This record's values include no such further random structures.", "To scale any error here, 0.1 eV is 4.7% of this crystal's gap in HSE06. The tests and other runs of ours that the methods' notes cite mostly used earlier builds of the programs."], "on r²SCAN": ["Aligned by the mean electrostatic potential, HSE06's valence-band top lies 0.39 eV below r²SCAN's, and its conduction-band bottom 0.19 eV above r²SCAN's, whose gap is 1.53 eV with the supercell's settings. Unless it is said below, a deep level stays put while those edges move, so its depth changes by that edge's shift.", "With r²SCAN, VASP also relaxed the states that are stable or nearly so in a larger supercell, of 128 atoms whose images lie 16.6 Å apart, and corrected them likewise. That changed their energies by −0.19 eV at +3, −0.03 eV at +2 and −0.06 eV at +1. The results include those changes, while the structures are the first cell's. Any other charge takes the change of the nearest one that was repeated. Counting from the valence-band top, the first cell alone gave (+3/+1) at 1.74 eV; (+1/0) shallow, about 0.027 eV from the conduction-band bottom by a hydrogen-like model. Not all of that is settled. A still larger cell might move the formation energy by up to as much again, either way.", "The level (+3/+1) takes more than one electron at once, but there the charge +2 lies 0.05 eV higher by a hydrogen-like estimate, so near that a negative U isn't shown.", "At a charge of +3, it has 4 S at 2.28 Å. At a charge of +1, it has 3 S at 2.30 Å and 1 Cd at 2.48 Å, and one Cd atom has moved 2.3 Å away from it.", "From its element at 0 K, whatever else that would form, it costs 0.84 eV less.", "No run was made at a negative charge, since the search stops where PBEsol shows no level of the defect's own for more electrons, so such a state isn't ruled out.", "No charge more negative than +1 was calculated. The defect may rearrange again to take more carriers, so which of those are stable isn't known.", "These numbers aren't settled, and are only for information. With the Fermi level at the valence-band top, the formation energy came out at 2.97 eV at a charge of 0. Counted from the valence-band top, the runs put the level (+1/0) at 2.08 eV.", "With the Fermi level less than 0.90 eV above the valence-band top its energy is below zero, so it would form until it had pushed the Fermi level back.", "The size correction reaches 1.9 eV in the first supercell, so the energy at a charge of +3 is less sure.", "The chemical potentials rest on energies at 0 K in r²SCAN, by our DFT code, of the elements, the host and any competing phases, each relaxed within its symmetry and searched for lower magnetic states in small cells. Those phases were picked from lists of known and predicted crystals by earlier calculations and learned potentials' estimates, so one may have been missed. Unmeasured cells that seem to be only the host with a little of the guest weren't counted.", "At a charge of +1 it has in effect taken one Cd's site in the first supercell, so the atom without a site is the host's."], "on HSE06": ["Our DFT code then relaxed the perfect cell and three of the defect's structures in HSE06, on the same lattice. The perfect cell's atoms hardly moved. The valence-band top is the perfect cell's highest level, moved by HSE06's step from its k-point to the true top, and the gap of 2.1 eV is HSE06's by our DFT code.", "The study in r²SCAN has these doubts. No charge more negative than +1 was calculated. The defect may rearrange again to take more carriers, so which of those are stable isn't known. The hybrid started only from its structures, so a level beside a charge of 0 isn't settled here either.", "At each structure's end our DFT code searched for a lower electronic state, with the net spin free. The atoms were held in that search, so it can miss a state that is lower only once they have moved. For the states that count it found none more than 0.03 eV lower.", "With r²SCAN, VASP also relaxed the states that are stable or nearly so in a larger supercell, of 128 atoms whose images lie 16.6 Å apart, and corrected them likewise. That changed their energies by −0.19 eV at +3, −0.03 eV at +2 and −0.06 eV at +1. HSE06 wasn't run in that cell, and its energies at those charges are given the same changes. Any other charge takes the change of the nearest one that was repeated.", "As the Fermi level rises through the gap, the defect's charge seems to go from +3 to +2, then +1, then 0. (+3/+2) is shallow: no deeper state of its electron was found, and a hydrogen-like model with a calculated band mass of 0.17 free-electron masses binds it by roughly 0.25 eV. (+2/+1) is shallow: no deeper state of its electron was found, and a hydrogen-like model with a calculated band mass of 0.17 free-electron masses binds it by roughly 0.11 eV. (+1/0) is shallow: no supercell had that charge, and a hydrogen-like model with a calculated band mass of 0.17 free-electron masses binds it by roughly 0.027 eV. No negative state was found to be stable in the gap.", "Counting from the valence-band top, the study from r²SCAN's energies, in the same gap, has (+3/+1) at 1.80 eV; (+1/0) shallow, about 0.027 eV from the conduction-band bottom by a hydrogen-like model. Not all of that study's levels are settled.", "At a charge of +3, it has 4 S at 2.29 Å.", "At a charge of +1 it can rearrange, but the best such structure that was found misses being stable by 0.08 eV where it comes nearest: it has 3 S at 2.31 Å and 1 Cd at 2.50 Å, and one Cd atom has moved 2.3 Å away from it.", "The defect's own relaxation in HSE06 gained 0.01 eV at +3, 0.01 eV at +2 and 0.01 eV at +1.", "No run was made at a charge of 0, so a deeper state there isn't ruled out. No run was made at a negative charge, since the search stops where PBEsol shows no level of the defect's own for more electrons, so such a state isn't ruled out.", "A shallow level's depth isn't the hybrid's own, since the model takes the mass and permittivity that the study in r²SCAN used."], "on DD-RSH-CAM": ["Our DFT code then relaxed the perfect cell and three of the defect's structures in DD-RSH-CAM, on the same lattice. The perfect cell's atoms hardly moved. The valence-band top is the perfect cell's highest level, moved by DD-RSH-CAM's step from its k-point to the true top, and the gap of 2.7 eV is DD-RSH-CAM's by our DFT code. DD-RSH-CAM's share of exact exchange falls from 100% at short range to 18% at long range, which is the inverse of the crystal's electronic permittivity, and is half way between at 0.4 Å.", "The study in r²SCAN has these doubts. No charge more negative than +1 was calculated. The defect may rearrange again to take more carriers, so which of those are stable isn't known. The hybrid started only from its structures, so a level beside a charge of 0 isn't settled here either.", "At each structure's end our DFT code searched for a lower electronic state, with the net spin free. The atoms were held in that search, so it can miss a state that is lower only once they have moved. For the states that count it found none more than 0.03 eV lower.", "With r²SCAN, VASP also relaxed the states that are stable or nearly so in a larger supercell, of 128 atoms whose images lie 16.6 Å apart, and corrected them likewise. That changed their energies by −0.19 eV at +3, −0.03 eV at +2 and −0.06 eV at +1. DD-RSH-CAM wasn't run in that cell, and its energies at those charges are given the same changes. Any other charge takes the change of the nearest one that was repeated.", "As the Fermi level rises through the gap, the defect's charge seems to go from +3 to +1, then 0. (+3/+1) lies 2.36 eV above the valence-band top and 0.32 eV below the conduction-band bottom. It takes more than one electron at once, but there the charge +2 lies 0.07 eV higher by a hydrogen-like estimate, so near that a negative U isn't shown. (+1/0) is shallow: no supercell had that charge, and a hydrogen-like model with a calculated band mass of 0.17 free-electron masses binds it by roughly 0.027 eV. No negative state was found to be stable in the gap.", "Counting from the valence-band top, the study from r²SCAN's energies, in HSE06's gap of 2.1 eV, has (+3/+1) at 1.80 eV; (+1/0) shallow, about 0.027 eV from the conduction-band bottom by a hydrogen-like model. That puts (+3/+1) 0.30 eV below HSE06's conduction-band bottom. Not all of that study's levels are settled.", "At a charge of +3, it has 4 S at 2.28 Å. At a charge of +1, it has 3 S at 2.30 Å and 1 Cd at 2.51 Å, and one Cd atom has moved 2.4 Å away from it.", "The defect's own relaxation in DD-RSH-CAM gained 0.00 eV at +3, 0.01 eV at +2 and 0.01 eV at +1.", "No run was made at a charge of 0, so a deeper state there isn't ruled out. No run was made at a negative charge, since the search stops where PBEsol shows no level of the defect's own for more electrons, so such a state isn't ruled out.", "At a charge of +1 it has in effect taken one Cd's site in the first supercell, so the atom without a site is the host's."]}, "run_times": ["HSE06 single point, with a search for lower states, in our DFT code (54 atoms): 286 s on 8 vCPUs (Intel Xeon).", "HSE06 relaxation, with a search for lower states, in our DFT code, 4 runs (54 to 55 atoms): 79 to 606 s each on 8 vCPUs (AMD EPYC, Intel Xeon).", "HSE06 band edges of the host in our DFT code (2 atoms): 5 s on 16 vCPUs (AMD EPYC).", "DD-RSH-CAM single point, with a search for lower states, in our DFT code (54 atoms): 252 s on 8 vCPUs (AMD EPYC).", "DD-RSH-CAM relaxation, with a search for lower states, in our DFT code, 4 runs (54 to 55 atoms): 169 to 640 s each on 8 vCPUs (Intel Xeon).", "DD-RSH-CAM band edges of the host in our DFT code (2 atoms): 7 s on 16 vCPUs (AMD EPYC).", "HSE06 single point of a reference in our DFT code (1 atoms): 11 s on 8 vCPUs (AMD EPYC).", "r²SCAN single point, with a search for lower states, in our DFT code, 3 runs (54 to 55 atoms): 47 to 216 s each on 8 vCPUs (AMD EPYC, Intel Xeon).", "r²SCAN single point of a reference in our DFT code (1 atoms): 2 s on 8 vCPUs (AMD EPYC)."]}